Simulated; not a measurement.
{"formula": "Sr3TiTa2O9", "space_group": "C2/m", "property": "relaxed structure and formation energy", "method": {"name": "r²SCAN+U (U = 1.4 eV on Ti)", "program": "dft", "known_error": "On oxides and halides with a U in our tests, it missed measured formation enthalpies by 0.03 eV per atom and volumes by 1% on average. Its competing phases and elements may have used any of our builds. Put on one zero, their energies agreed within 0.13 meV per atom in nine of ten, but about one magnetic run in fifty ended in another state."}, "notes": ["A learned potential took the relaxation's first steps, and DFT finished it. No distortion of lower symmetry was looked for, except any that an order of spins or orbitals brings, so the crystal may be unstable against one.", "The energies of the metals with a U, and of O₂, F₂ and Cl₂, each have a shift that is fitted to measured formation enthalpies.", "The states at the Fermi level are averaged over about 0.1 eV.", "A label such as Sr1 counts that element's sites, in the structure's order.", "The formation energy is relative to fcc Sr (ferromagnetic in r²SCAN, unlike the real metal; the moments lower that metal by about 8 meV per Sr atom), Ti's fitted energy, bcc Ta and O₂'s fitted energy.", "Our list of phases has no other structure of this formula, so none was compared.", "r²SCAN+U can choose the wrong magnetic order, or give one to a crystal that really has none.", "A U can give moments to a compound with one d electron that really has none, as it does the metal SrVO₃, and VO₂, whose ions really pair.", "With a U, an order of the d orbitals can distort a crystal far more than it really does."], "caution": "Some of these results are doubtful; see the notes after them.", "values": {"formation_energy_eV_per_atom": -3.342, "energy_above_hull_meV_per_atom": 23, "band_gap_eV": 0.0, "states_at_fermi_level_per_eV_per_atom": 0.14, "unenhanced_sommerfeld_coefficient_mJ_per_K2_per_mol_of_atoms": 0.33, "density_g_per_cm3": 7.0, "volume_Å3_per_atom": 12.92, "magnetic_order": "antiferromagnetic", "kind_of_order_is_decided_in_this_method": true, "net_moment_μB_per_formula_unit": 0.0, "formation_energy_with_spin_orbit_eV_per_atom": -3.341, "band_gap_with_spin_orbit_eV": 0.0, "states_at_fermi_level_with_spin_orbit_per_eV_per_atom": 0.14, "dimensions_of_bonding": 3, "is_polar": false, "nearest_neighbours_Å": {"Ta–O": 1.95, "Ti–O": 1.99, "Sr–O": 2.79}, "neighbours": {"Sr1 and Sr2": "12 O at 2.79 to 2.89 Å [SrO₁₂ cuboctahedron]", "Ti": "6 O (2 at 1.99 and 4 at 2.05 Å) [TiO₆ octahedron]", "Ta": "6 O at 1.95 to 2.03 Å [TaO₆ octahedron]", "O1 and O2": "2 Ta at 2.02 to 2.03 Å (180° apart) and 4 Sr at 2.83 to 2.89 Å", "O3 and O4": "1 Ta at 1.95 to 1.97 Å, 1 Ti at 1.99 to 2.05 Å (Ta–O–Ti 177 to 179°) and 4 Sr at 2.79 to 2.86 Å"}, "shortest_distances_of_other_pairs_Å": {"Sr–Ta": 3.39, "Sr–Ti": 3.46, "Sr–Sr": 3.95, "Ti–Ta": 3.97}, "lowest_mixture_of_other_formulas": [{"formula": "Sr2TiTaO6", "space_group": "P-1", "share_of_atoms": 0.667, "formation_energy_eV_per_atom": -3.406, "structure_is_from": "Alexandria"}, {"formula": "Sr5Ta4O15", "space_group": "P-3c1", "share_of_atoms": 0.32, "formation_energy_eV_per_atom": -3.421, "structure_is_from": "the Materials Project"}, {"formula": "Ta", "space_group": "P-42_1m", "share_of_atoms": 0.013, "formation_energy_eV_per_atom": -0.01, "lies_below_the_elements_reference": true, "structure_is_from": "the Materials Project"}], "energy_above_that_mixture_meV_per_atom": 23}, "structure": {"cell": {"a": 9.803, "b": 5.682, "c": 6.958, "beta": 90.45}, "sites": [["Sr", "2a", 0, 0, 0], ["Sr", "4i", 0.333, 0, 0.3398], ["Ti", "2c", 0, 0, 0.5], ["Ta", "4i", 0.3332, 0, 0.8274], ["O", "2b", 0, 0.5, 0], ["O", "4e", 0.25, 0.25, 0], ["O", "4i", 0.1645, 0, 0.6705], ["O", "8j", 0.0872, 0.2531, 0.3308]], "relaxed_in": "r²SCAN+U (U = 1.4 eV on Ti)", "before_relaxation": {"source": "a calculated one from the Alexandria database", "space_group": "P-3m1", "cell": {"a": 5.699, "c": 6.991}, "sites": [["Sr", "1a", 0, 0, 0], ["Sr", "2d", "1/3", "2/3", 0.3403], ["Ti", "1b", 0, 0, 0.5], ["Ta", "2d", "1/3", "2/3", 0.8278], ["O", "3e", 0.5, 0, 0], ["O", "6i", 0.1666, 0.8334, 0.6664]]}}, "notes_on_the_results": {"notes": ["The values with spin–orbit coupling rest on a further run, with no atom moved and the spins started along c. All the others leave it out. The coupling's change in the states at the Fermi level is only rough, above all near a band's edge, since its tetrahedra aren't corrected for the bands' curvature.", "The hull is built from a list of measured and predicted phases of these elements, in the same method. Most of those were relaxed by a learned potential and then loosely by DFT, which in a few left the potential's cell as it was. Where a further search of such a phase's structure and magnetic order ended lower and lowers the hull, that result counts.", "The crystal's structure is within 0.1 Å of space group P-3m1.", "The crystal's relaxation began in space group P-3m1 with 15 atoms in the primitive cell, and didn't keep that symmetry.", "Through its 12 O, Sr1 shares faces with 6 Sr, 2 Ti and 6 Ta, and corners with 12 Sr. Through its 12 O, Sr2 shares faces with 6 Sr, 3 Ti and 5 Ta, and corners with 12 Sr. Through its 6 O, Ti shares faces with 8 Sr, and corners with 6 Ta. Through its 6 O, Ta shares faces with 8 Sr, and corners with 3 Ti and 3 Ta (Ta–O–Ta 180°).", "Occupations of the d shells' natural orbitals, out of 1 for each spin, with U = 1.4 eV on Ti: Ti, majority 0.84, 0.26, 0.23, 0.22, 0.19 and minority 0.21, 0.19, 0.14, 0.12, 0.09.", "The electrons with a U may settle in several states, and this is the lowest that a search found in this cell. The orbitals with a U have less symmetry than the starting structure, and the atoms were free to follow.", "Its Fermi level lies about 1.2 eV above a gap of about 2.9 eV, with 4 electrons between them for every 30 atoms.", "The crystal comes out as a metal with its U, which suits insulators: a U favours moments, and an order of charges or orbitals that would open a gap can be missed."]}, "run_times": {"relaxation_and_ground_state": ["The learned potential PET-MAD, first guess at the structure, which DFT may not use (15 atoms): 10 s on 4 vCPUs (AMD EPYC).", "r²SCAN+U single point, 7 runs (15 atoms): from 12 s (144 k-points, light settings) to 30 s (48 k-points, spin-polarised) on 4 vCPUs (AMD EPYC), summing to 2.5 min.", "r²SCAN+U single point, 30 runs (light settings): from 7 s (30 atoms, 18 k-points, spin-polarised) to 38 s (30 atoms, 72 k-points, spin-polarised) on 16 vCPUs (AMD EPYC), summing to 7.9 min.", "r²SCAN+U search for the lowest filling of the orbitals, 4 runs (spin-polarised, light settings): from 40 s (30 atoms, 8 k-points) to 3.0 min (15 atoms, 18 k-points) on 4 vCPUs (AMD EPYC), summing to 5.8 min.", "r²SCAN+U relaxation, 16 runs: from 25 s (15 atoms, 288 k-points, spin-polarised, 5 steps) to 3.8 min (30 atoms, 256 k-points, spin-polarised, 5 steps) on 16 vCPUs (AMD EPYC), summing to 21 min.", "r²SCAN+U single point with band energies (30 atoms, 256 k-points, bands at 319 k-points, spin-polarised): 3.0 min on 16 vCPUs (AMD EPYC).", "r²SCAN+U single point with density of states (30 atoms, 60 k-points, 480-point k-mesh for the density of states, spin-polarised): 50 s on 16 vCPUs (AMD EPYC).", "r²SCAN+U+SOC single point with density of states (30 atoms, 60 k-points, 480-point k-mesh for the density of states): 6.0 min on 16 vCPUs (AMD EPYC).", "Together these used 11 vCPU-hours."]}}